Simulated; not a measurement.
{"property": "core-level binding energies and their shifts (XPS)", "surface": "bare Rh(111)", "species": "AsH3 (arsine), after a reaction on the surface. It is split into As (bonded to the surface's Rh) and 3 × H (bonded to the surface's Rh). Within the adsorbate 3 As–H bonds opened.", "structure_from": "r²SCAN+rVV10 in our DFT code relaxed it, after a search with a learned potential. That search was for the whole adsorbate and met this product on the way, so other products may lie lower, and the barrier to it wasn't calculated. In that functional it lies at -4.48 eV from the clean slab and the free adsorbate.", "series": ["Core levels of the products of the adsorption of the hydrides of Ge, As, Se and Br on bare Rh(111), changing the element", "Core levels of the products of the adsorption of the hydrides of group 15 on bare Rh(111), changing the element", "Core levels of the products of the adsorption of the compounds MH3 on bare Rh(111), changing the central atom M", "Core levels of the products of the adsorption of AsH3 on the close-packed faces of bare metals, changing the metal"], "slab": "The slab was cut from the bulk crystal, with 4 atomic layers. The lowest 2 are held at the bulk's places. Here its cell has 64 Rh, As and 3 H in all, on 0.99 nm², which makes 1.01 of the added species per nm².", "definition": "A binding energy is the energy that takes one electron out of that atom's core shell, with the other electrons relaxed and the nuclei held, as in the main line of an X-ray photoelectron spectrum (XPS). It counts from the Fermi level. For a shift from a gas, the clean face's work function is added. A shift is this line less the other, so that a positive one is a higher binding energy. Its initial-state part is the change in the depth of the shell's Kohn–Sham level without a hole, and its final-state part is the rest, which is negative where the hole is better screened. Satellites, multiplets and vibrations are left out.", "method": "Plane-wave PAW DFT in VASP 6.6.1, in r²SCAN, RPBE and PBEsol, all on that one structure, with a cutoff of 450 eV, real-space projectors, Gaussian smearing of 0.15 eV, a Γ-centred 3×3 mesh, and the Coulomb kernel cut off across the vacuum. The PAW files are Rh, As_GW and H. Each energy is the difference of two self-consistent total energies, with and without the hole (ΔSCF). The hole is spherical and has no spin, and the rest of the core is frozen. The runs have no spin. The electron goes to the Fermi level. Our own classical correction, for a charge and its mirror image with the calculated dipole, takes out the repulsion of the hole's periodic images. Charges are Bader's, from critic2, and count the hole's own. They're only a rough guide to a shift, since a hole makes its atom's basin swell, and the border between two atoms of one element moves easily. So a species' gain of Bader electrons overstates what the hole draws from the slab, most of all where its atom is bonded to the surface. A bond here is a distance within about 0.4 Å of the sum of two covalent radii.", "scale": "The calculation gives only differences, so each functional is made to match one measured line of each element, which no shift depends on: As 3d5/2 at 41.7 eV from the Fermi level in arsenic (as given by the X-Ray Data Booklet); Rh 3d5/2 at 307.2 eV from the Fermi level in rhodium (as given by the X-Ray Data Booklet).", "known_errors": "Our lab check was on faces of metals, clean and with atoms or small molecules. r²SCAN missed 19 measured shifts of the substrate's own top atoms by 0.07 eV on average, or 20% of their mean size (RPBE by 0.06 eV and PBEsol by 0.06 eV), and by 0.1 at most, and had the right sign in 15 of the 15 of 0.2 eV or more. It missed 34 binding energies by 0.20 eV on average, or 0.05% (RPBE by 0.26 eV and PBEsol by 0.27 eV), and by 0.7 at most. In a change of those from one species or surface to another it missed by 0.29 eV, or 23% of the changes' mean size. That met our own marks. It had no case like this one, with such a species on this sort of substrate, so these values' errors may be larger. The scale of As is set in a metallic crystal, and carries over to other materials less well. On such scales r²SCAN's binding energies of gases were off from measurements by -0.1 to +0.1 eV for Sn, -1.2 to -0.3 eV for Ti, -1.1 to -0.3 eV for Cr, +0.3 to +0.4 eV for Fe and +0.2 to +0.9 eV for Co (at most 0.3%), and no other element was tested. A distance between such a line and another element's has that error too, and shifts between like compounds should be surer. On the molecules by which we chose the PAW files, r²SCAN's shifts differed on average from those of all-electron PySCF, whose whole core relaxes, by 0.07 eV for As (3%; 3 molecules; 0.03 eV in the final-state part alone). No all-electron calculation has tested the frozen core of Rh. In tests on Al, Cu or Ru, a line moved by 0.02 eV on average and 0.07 at most with the holes twice as far apart, at the same coverage (6 holes, in PBEsol); by 0.01 eV on average and 0.02 at most with a finer k-mesh (6 holes, in PBEsol); by 0.04 eV on average and 0.14 at most with a cutoff of 600 eV and exact projectors (6 holes, in r²SCAN). At the top of a tall species the holes' distance moved one by 0.11 eV. No thicker slab of a metal was tested. No shift of a surface species from a free molecule was checked against measurements, and such a one also has the error of the face's vacuum level. The lines are for this coverage, and include the field of the species in the other cells. In three PBEsol tests outside metals, a quarter of the coverage moved a line by 0.14 to 0.37 eV, or 14 to 27% of the species' change to the vacuum level. A line also depends on its structure: bonds 0.02 Å shorter moved one molecule's Hf 4f by 0.22 eV.", "substrate": {"about": "Its own lines are of a hole in a supercell of 64 atoms of the bulk crystal, at the slab's calculated lattice. The scales' crystals have lattices of their own, so even a pure metal's line can differ a little from the one that sets its scale.", "binding_energy_eV": {"Rh 3d5/2": {"r²SCAN": 307.22, "RPBE": 307.22, "PBEsol": 307.22}}, "clean_face's_work_function_eV": {"r²SCAN": 5.14, "RPBE": 4.97, "PBEsol": 5.29}, "work_function_with_the_species_in_r²SCAN_eV": 5.1}, "lines": [{"line": "As 3d5/2", "atom": "As1", "which_is": "As, bonded to 3 Rh of the surface", "atoms_like_it_with_itself": 1, "bond_lengths_ang": {"surface Rh": [2.36, 2.36, 2.36]}, "height_over_the_clean_face's_outermost_heavy_atom_ang": 1.9, "binding_energy_eV": {"r²SCAN": 40.46, "RPBE": 40.6, "PBEsol": 40.64}, "shifts": [{"from": "free AsH3's As bonded to 3 H", "eV": {"r²SCAN": -3.35, "RPBE": -3.35, "PBEsol": -2.97}, "initial-state_part_in_r²SCAN_eV": 0.99, "final-state_part_in_r²SCAN_eV": -4.34}], "in_r²SCAN": {"bader_charge_without_and_with_the_hole_e": [0.26, -0.07], "species'_gain_of_bader_electrons_with_the_hole": 1.33, "correction_for_the_hole's_images_already_included_eV": 0.0}}, {"line": "Rh 3d5/2", "atom": "Rh2", "which_is": "surface Rh bonded to H and 9 Rh, and to As of the species", "atoms_like_it_with_itself": 3, "bond_lengths_ang": {"H": [1.81], "Rh": "2.69 to 2.74", "species As": [2.36]}, "height_over_the_clean_face's_outermost_heavy_atom_ang": 0.1, "binding_energy_eV": {"r²SCAN": 307.07, "RPBE": 307.05, "PBEsol": 307.02}, "shifts": [{"from": "the substrate's own line", "eV": {"r²SCAN": -0.15, "RPBE": -0.17, "PBEsol": -0.2}, "initial-state_part_in_r²SCAN_eV": -0.36, "final-state_part_in_r²SCAN_eV": 0.21}], "in_r²SCAN": {"bader_charge_without_and_with_the_hole_e": [-0.07, -0.18], "correction_for_the_hole's_images_already_included_eV": 0.0}}, {"line": "Rh 3d5/2", "atom": "Rh3", "which_is": "surface Rh bonded to H and 9 Rh", "atoms_like_it_with_itself": 6, "bond_lengths_ang": {"H": [1.85], "Rh": "2.61 to 2.74"}, "height_over_the_clean_face's_outermost_heavy_atom_ang": 0.0, "binding_energy_eV": {"r²SCAN": 306.83, "RPBE": 306.83, "PBEsol": 306.82}, "shifts": [{"from": "the substrate's own line", "eV": {"r²SCAN": -0.39, "RPBE": -0.39, "PBEsol": -0.4}, "initial-state_part_in_r²SCAN_eV": -0.44, "final-state_part_in_r²SCAN_eV": 0.05}], "in_r²SCAN": {"bader_charge_without_and_with_the_hole_e": [0.0, -0.12], "correction_for_the_hole's_images_already_included_eV": 0.0}}], "agreement_of_the_functionals": {"shifts_whose_sign_they_agree_on": 3, "shifts_whose_sign_they_disagree_on": 0, "their_mean_span": "0.15 eV, or 11% of the shifts' mean size"}, "clean_face's_top_atoms'_binding_energies_in_r²SCAN_eV": ["Rh bonded to 9 Rh, 0.0 Å deep: 306.79", "Rh bonded to 12 Rh, 2.2 Å deep: 307.41"], "structure": {"about": "In Å, with z along the outward normal. The atoms with lines are numbered, and the rest of the species and the slab's nearest atoms follow.", "cell_ang": [[10.714, 0.0, 0.0], [-5.357, 9.279, 0.0], [0.0, 0.0, 19.0]], "atoms": ["As1 0.00 0.00 0.00", "Rh2 -1.36 -0.78 -1.77", "Rh3 -1.37 3.89 -1.85", "H -2.72 -1.57 -0.86", "H 0.00 3.13 -0.85", "Rh 1.36 -0.79 -1.76", "Rh 0.00 1.57 -1.77", "Rh -2.67 6.15 -1.85", "Rh -2.67 4.64 -4.04", "Rh -4.02 3.86 -1.88", "Rh 0.00 6.18 -1.87", "Rh 0.01 4.63 -4.02", "Rh -2.72 1.57 -1.87", "Rh -1.33 2.31 -4.02", "Rh -2.68 -3.13 -1.85", "Rh -4.05 -0.76 -1.85", "Rh -1.32 -2.32 -4.02", "Rh -2.66 0.00 -4.02", "Rh 0.00 -3.14 -1.87", "Rh 0.01 0.00 -4.01", "Rh 1.37 3.88 -1.85", "H 2.70 -1.56 -0.84"]}, "run_times": ["the ground state of a slab in VASP, in PBEsol and then RPBE and then r²SCAN (68 atoms): 1,458 s on 16 vCPUs (Intel Xeon).", "a core hole of a slab in VASP, in PBEsol and then RPBE and then r²SCAN, 3 runs (68 atoms): 1,547 to 2,652 s each on 16 vCPUs (AMD EPYC)."]}